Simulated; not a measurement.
{"formula": "NdB4", "space_group": "P4/mbm", "property": "relaxed structure and ground state", "method": {"name": "PBE", "program": "VASP 6.6.1", "in_general": "The crystal is relaxed with density functional theory in VASP, a plane-wave PAW code, using PBE, a GGA functional, with spin. DFT starts from a learned potential's guess (PET-MAD or PET-OMat) where that lies near the starting structure, and from the starting structure too where the guess goes far. A few collinear magnetic orders are tried wherever a moment survives, and the relaxation keeps the starting symmetry unless such an order lowers it. All this is at 0 K, for perfectly ordered crystals, without zero-point energy, spin–orbit coupling, a Hubbard U or long-range dispersion forces. VASP gives the energies, forces and stresses, and our own optimiser moves the atoms and the cell, with the stress corrected for the finite cutoff.", "caveats": ["Holding 4f in the core can leave false steps in formation energy against La and Lu, which keep it in the valence. We haven't measured them in PBE. A frozen 4f shell overstates the lanthanides' contraction. In our r²SCAN tests against measured cells, insulators' volumes were typically 2% too large with Pr or Nd and 1 to 2% too small with Dy to Tm, against 0.5% too large with Y, La or Lu.", "Our PAW files hold the 4f electrons of Nd in the core, as those of a trivalent ion, so its 4f moments and levels are left out unless a method treats that shell by name."]}, "notes": ["Nd is calculated as trivalent, with its 4f electrons held in the core, so their moment and levels are left out.", "Holding 4f in the core can leave false steps in formation energy against La and Lu, which keep it in the valence. We haven't measured them in PBE. A frozen 4f shell overstates the lanthanides' contraction. In our r²SCAN tests against measured cells, insulators' volumes were typically 2% too large with Pr or Nd and 1 to 2% too small with Dy to Tm, against 0.5% too large with Y, La or Lu."], "structure": {"cell": {"a": 7.233, "c": 4.119}, "sites": [["Nd", "4g", 0.183, 0.683, 0], ["B", "4e", 0, 0, 0.2049], ["B", "4h", 0.412, 0.912, 0.5], ["B", "8j", 0.0388, 0.1743, 0.5]], "relaxed_in": "PBE", "starting_structure": "a measured one from the Crystallography Open Database", "before_relaxation": {"space_group": "P4/mbm", "cell": {"a": 7.178, "c": 4.1}, "sites": [["Nd", "4g", 0.1831, 0.6831, 0], ["B", "4e", 0, 0, 0.2053], ["B", "4h", 0.4114, 0.9114, 0.5], ["B", "8j", 0.0392, 0.1749, 0.5]]}}, "values": {"volume_Å3_per_atom": 10.78, "density_g_per_cm3": 5.78, "formation_energy_eV_per_atom": -0.564, "band_gap_eV": 0.0, "magnetic_order_without_4f_moments": "none"}, "measured": ["Measured at an unlisted temperature: a = 7.178 Å and c = 4.100 Å (Journal of Alloys and Compounds 316, 4, 2001; COD 1511491). The relaxed volume is 2.0% larger. In the measured cell, the relaxed fractional coordinates put every atom within 0.01 Å of its measured place."], "notes_on_the_results": {"notes": ["Relaxed NdB₄: space group P4/mbm, 20 atoms in the primitive cell, 10.78 Å³ per atom, 5.78 g/cm³", "Neighbours: Nd has 18 B at 2.78 to 3.12 Å and 5 Nd at 3.74 Å. B1 has 5 B (1 at 1.69 and 4 at 1.77 Å) and 4 Nd at 2.78 Å. B2 has 3 B (2 at 1.76 and 1 at 1.80 Å) and 6 Nd (4 at 2.92 and 2 at 3.12 Å). B3 has 5 B (1 at 1.76, 2 at 1.77 and 2 at 1.83 Å) and 4 Nd (2 at 2.81 and 2 at 2.88 Å).", "Formation energy: −0.564 eV per atom, from double hcp Nd (space group P6_3/mmc) and α-rhombohedral B (space group R-3m).", "Magnetism: no moments survive from a start with parallel spins. Nd's 4f moment is left out, since its 4f electrons are held in the core.", "Band gap (PBE): none, so it is a metal. Its electrons could fill whole bands, but these overlap the next by at least 0.82 eV. The density of states at the Fermi level, averaged over about 0.1 eV, is 0.09 per eV per atom."]}, "run_times": {"this_calculation": ["The learned potential PET-OMat, first guess at the structure, which DFT may not use (20 atoms): 8 s on 4 vCPUs (AMD EPYC).", "VASP, PBE single point, 2 runs (20 atoms): 17 s (24 k-points, spin-polarised, light settings) and 30 s (216 k-points) on 32 vCPUs (Intel Xeon).", "The learned potential PET-OMat, finite-difference Hessian to precondition DFT's relaxation, 2 runs (20 atoms): 9 to 10 s each on 4 vCPUs (Intel Xeon).", "VASP, PBE relaxation, 2 runs (20 atoms, 2 steps): 37 s (90 k-points) and 43 s (216 k-points) on 32 vCPUs (Intel Xeon).", "VASP, PBE single point with band energies (20 atoms, 192 k-points, bands at 77 k-points): 76 s on 32 vCPUs (Intel Xeon).", "Together these used 1.8 vCPU-hours."]}}